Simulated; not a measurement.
{"molecule": "IrH3", "what": "The cross section and rate for the ionisation of iridium trihydride by electrons, with its polarisability, in the gas", "formula": "H3Ir", "about": "Each species is calculated as one molecule in vacuum, in its lowest form found. Molecules are chosen to fill series, and some have never been made.", "series": ["The ions of MH3, in the gas", "The ions of IrH2X, in the gas", "The ions of IrX3, in the gas", "The ions of IrHₙ, in the gas", "The ions of IrH₃₋ₙFₙ, in the gas", "The ions of IrH₃₋ₙClₙ, in the gas"], "method": {"structure": "The lowest form found of the neutral, a singlet, from starts that the learned potential OrbMol-v2 proposed. It was relaxed in ωB97X-D3(BJ), in PySCF.", "cross_section": "The binary-encounter-Bethe (BEB) model of Kim and Rudd (Phys. Rev. A 50, 3954), a formula with no fitted constant, on the binding and kinetic energies of Hartree–Fock orbitals from PySCF 2.15.1. Those are in def2-TZVP. The level with the largest share (100%) of the orbital that ωB97X-D3(BJ)'s ion lacks is moved to ωB97M-V's vertical ionisation energy, as is any that lies above that, and the others keep Hartree–Fock's energies, which are often too deep. The rates depend strongly on those levels, so they're rougher than the peak. It's the total over all the ions that a collision gives, but leaves out excitation followed by autoionisation. Orbitals of like energies are listed together. Atoms beyond Ne have that basis uncontracted, and SBKJC core potentials, after Huo and Kim (Chem. Phys. Lett. 319, 576). Ionisation from those cores is left out.", "on_G₀W₀'s_levels": "The same sum, on ωB97X-D3(BJ)'s orbitals in that basis, with their binding energies from PySCF's G₀W₀ (density-fitted, by analytic continuation), and with no level moved. Each estimates a band of the photoelectron spectrum, without spin–orbit coupling, though beyond about 20 eV a real band often breaks up into satellites. Levels that DFT puts deeper than 40 eV only keep DFT's energies, and are marked so. A level's make-up is Löwdin's, in the free atoms' orbitals.", "dipole_and_polarisability": "ωB97M-V without its VV10 term, in PySCF, with all electrons in x2c-TZVPPall and diffuse functions. The polarisability is the electronic part alone, from the dipole in small static fields."}, "checks_against_measurements": ["On 1 measured peak cross section of a transition metal's compound, BEB on Hartree–Fock's levels is off by 0.30 Å² (2.0%), but that is too few to judge. BEB on G₀W₀'s levels is off by 9.7%.", "The rates, and the cross sections away from the peak, aren't checked.", "On 23 measured first photoelectron bands of transition metals' compounds (mostly closed shells), G₀W₀ is off by a mean of 0.25 eV (2.6%) and at most 0.7 eV, which passes the limit of 5% that was set beforehand. Their deeper levels aren't checked.", "On 16 measured polarisabilities (of hydrides, halides, three metallocenes and OsO4), ωB97M-V is off by a mean of 0.31 Å³ (3.6%), which passes the limit of 6% that was set beforehand, as do its trends. It had no case like this one, so this counts as unchecked."], "vertical_ionisation_energy_eV": {"ωB97M-V": 8.89, "PBE0-D3(BJ)": 8.93, "r²SCAN-D4": 8.95, "B2GP-PLYP-D3(BJ)": 9.0, "CCSD(T)": 9.03}, "Hartree–Fock_orbitals_[binding_eV,kinetic_eV,electrons]": [[10.8, 56.9, 6, "moved to the ionisation energy"], [12.9, 16.5, 2], [12.9, 34.3, 4], [65.7, 59.8, 6], [113.0, 45.6, 2]], "BEB_cross_section_Å²": {"10 eV": 0.396, "12 eV": 1.13, "15 eV": 2.58, "20 eV": 4.81, "30 eV": 7.35, "50 eV": 8.98, "70 eV": 9.12, "100 eV": 8.69, "200 eV": 6.79, "500 eV": 3.97, "1000 eV": 2.4}, "its_peak": {"eV": 63, "Å²": 9.14}, "BEB_rate_coefficient_for_Maxwellian_electrons_m³_per_s": {"kT = 2 eV": {"value": 5.5e-16, "with_the_methods'_highest_and_lowest_ionisation_energies": [5.1e-16, 5.5e-16]}, "kT = 3 eV": {"value": 3.6e-15, "with_the_methods'_highest_and_lowest_ionisation_energies": [3.4e-15, 3.6e-15]}, "kT = 5 eV": {"value": 1.9e-14, "with_the_methods'_highest_and_lowest_ionisation_energies": [1.8e-14, 1.9e-14]}, "kT = 10 eV": {"value": 7.9e-14, "with_the_methods'_highest_and_lowest_ionisation_energies": [7.7e-14, 7.9e-14]}}, "on_G₀W₀'s_levels": {"G₀W₀_levels_[binding_eV,kinetic_eV,electrons,make-up]": [[9.0, 55.1, 6, "100% Ir 5d"], [12.5, 36.6, 4, "55% Ir 5d, 44% H 1s"], [12.8, 16.5, 2, "63% H 1s, 35% Ir 6s"], [58.4, 60.3, 6, "99% Ir 5p", "DFT's"], [101.5, 46.7, 2, "98% Ir 5s", "DFT's"]], "BEB_cross_section_Å²": {"10 eV": 0.335, "12 eV": 1.06, "15 eV": 2.61, "20 eV": 4.86, "30 eV": 7.42, "50 eV": 9.04, "70 eV": 9.21, "100 eV": 8.78, "200 eV": 6.87, "500 eV": 4.01, "1000 eV": 2.43}, "its_peak": {"eV": 66, "Å²": 9.22}, "BEB_rate_coefficient_for_Maxwellian_electrons_m³_per_s": {"kT = 2 eV": 5.3e-16, "kT = 3 eV": 3.5e-15, "kT = 5 eV": 1.9e-14, "kT = 10 eV": 8e-14}, "agreement": "Its first level, at 9.02 eV, is 3% below ωB97M-V's vertical ionisation energy without its spin–orbit shift. Its peak is 1% above that on Hartree–Fock's levels, and its rate at kT = 3 eV is 2% below theirs."}, "in_ωB97M-V": {"dipole_moment_D": 2.28, "mean_polarisability_Å³": 5.72}, "atoms_in_ωB97X-D3(BJ)_Å": "Ir 0.000 0.000 0.000; H 0.532 0.024 -1.439; H 1.159 -0.917 0.411; H -0.851 -1.232 -0.336", "notes_on_the_results": {"doubts": ["The spin–orbit shift, which is only rough for a transition metal's ions, is 0.41 eV for the vertical ionisation energy."]}, "run_times": ["ωB97X-D3(BJ) relaxations of a neutral species, with its vibrations, and its single points in four functionals and with spin–orbit coupling, and its ions at that structure, its Hartree–Fock orbitals and its dipole in small fields, in PySCF (4 atoms): 280 s on 4 vCPUs (AMD EPYC).", "a repeat of a neutral's Hartree–Fock orbitals, in PySCF (4 atoms): 6 s on 16 vCPUs (AMD EPYC).", "ωB97X-D3(BJ) single points of a neutral and its cation, with the neutral's Hartree–Fock orbitals and G0W0 levels, in PySCF (4 atoms): 5 s on 4 vCPUs (AMD EPYC)."]}